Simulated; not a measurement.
{"formula": "Ti3Rh2Zn", "space_group": "P4/mmm", "property": "relaxed structure and formation energy", "method": {"name": "r²SCAN", "program": "dft", "known_error": "On alloys and other crystals with few anions or none in our tests, it missed measured formation enthalpies by 0.05 eV per atom and volumes by 1.5% on average. Its competing phases and elements may have used any of our builds. Put on one zero, their energies agreed within 0.13 meV per atom in nine of ten, but about one magnetic run in fifty ended in another state."}, "notes": ["A learned potential took the relaxation's first steps, and DFT finished it. No distortion of lower symmetry was looked for, except any that an order of spins or orbitals brings, so the crystal may be unstable against one.", "The hull is built from a list of measured and predicted phases of these elements, in the same method. Most of those were relaxed by a learned potential and then loosely by DFT, which in a few left the potential's cell as it was.", "In our tests the cohesive energies of 22 transition metals missed by 0.4 eV per atom on average, and a compound carries its elements' errors in proportion.", "The states at the Fermi level are averaged over about 0.1 eV.", "A label such as Ti1 counts that element's sites, in the structure's order.", "The formation energy is relative to ω-Ti (lower in r²SCAN than its usual form), fcc Rh and hcp Zn.", "Our list of phases has no other structure of this formula, so none was compared."], "caution": "Some of these results are doubtful; see the notes after them.", "structure": {"cell": {"a": 3.154, "c": 8.986}, "sites": [["Ti", "1a", 0, 0, 0], ["Ti", "2g", 0, 0, 0.3287], ["Rh", "2h", 0.5, 0.5, 0.1668], ["Zn", "1d", 0.5, 0.5, 0.5]], "relaxed_in": "r²SCAN", "before_relaxation": {"source": "a calculated one from the Alexandria database", "space_group": "P4/mmm", "cell": {"a": 3.168, "c": 9.079}, "sites": [["Ti", "1a", 0, 0, 0], ["Ti", "2g", 0, 0, 0.3285], ["Rh", "2h", 0.5, 0.5, 0.1672], ["Zn", "1d", 0.5, 0.5, 0.5]]}}, "values": {"formation_energy_eV_per_atom": -0.596, "energy_above_hull_meV_per_atom": 71, "cohesive_energy_eV_per_atom": 5.0, "band_gap_eV": 0.0, "states_at_fermi_level_per_eV_per_atom": 0.94, "unenhanced_sommerfeld_coefficient_mJ_per_K2_per_mol_of_atoms": 2.22, "density_g_per_cm3": 7.7, "volume_Å3_per_atom": 14.9, "magnetic_order": "none", "dimensions_of_bonding": 3, "is_polar": false, "nearest_neighbours_Å": {"Ti–Rh": 2.66, "Ti–Zn": 2.71}, "neighbours": {"Ti1": "8 Rh at 2.69 Å and 6 Ti (2 at 2.95 and 4 at 3.15 Å)", "Ti2": "4 Rh at 2.66 Å, 4 Zn at 2.71 Å and 6 Ti (1 at 2.95, 1 at 3.08 and 4 at 3.15 Å)", "Rh": "8 Ti (4 at 2.66 and 4 at 2.69 Å), 1 Zn at 2.99 Å and 1 Rh at 3.00 Å", "Zn": "8 Ti at 2.71 Å, 2 Rh at 2.99 Å and 4 Zn at 3.15 Å"}, "lowest_mixture_of_other_formulas": [{"formula": "Ti2Rh", "space_group": "I4/mmm", "share_of_atoms": 0.571, "formation_energy_eV_per_atom": -0.667, "structure_is_from": "the Materials Project"}, {"formula": "TiRh2Zn", "space_group": "Fm-3m", "share_of_atoms": 0.286, "formation_energy_eV_per_atom": -0.856, "structure_is_from": "the Materials Project"}, {"formula": "TiZn2", "space_group": "P6_3/mmc", "share_of_atoms": 0.143, "formation_energy_eV_per_atom": -0.29, "structure_is_from": "the Materials Project"}], "energy_above_that_mixture_meV_per_atom": 71}, "notes_on_the_results": {"notes": ["In a separate calculation of its elastic constants at 0 K, a strain lowered the structure's energy, so it came out mechanically unstable. These values are for it undistorted.", "No lower state came from starting with parallel or opposed spins. The first, coarse run had moments, which died in the relaxation."]}, "run_times": {"relaxation_and_ground_state": ["The learned potential PET-MAD, first guess at the structure, which DFT may not use (6 atoms): 33 s on 4 vCPUs (AMD EPYC).", "r²SCAN single point, 18 runs: from 8 s (6 atoms, 100 k-points, spin-polarised) to 35 s (12 atoms, 200 k-points, spin-polarised, light settings) on 4 vCPUs (AMD EPYC), summing to 4.6 min.", "r²SCAN relaxation, 2 runs (6 atoms, 432 k-points, spin-polarised, 6 steps): 11 to 15 s each on 16 vCPUs (AMD EPYC).", "r²SCAN single point with band energies (6 atoms, 486 k-points, bands at 234 k-points): 16 s on 4 vCPUs (AMD EPYC).", "Together these used 28 vCPU-minutes."]}}